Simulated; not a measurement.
{"formula": "KW2O5(AsO4)", "space_group": "P2_12_12_1", "property": "effective masses", "method": {"name": "r²SCAN without spin–orbit coupling or phonons, as the bare bands' conductivity masses, averaged over each edge's carriers at 300 K", "program": "The DFT code and BoltzTraP2 26.3.1", "known_error": "We have no test on bands as narrow as its holes', whose masses depend strongly on the functional, and whose real carriers often hop as small polarons, while in our tests the electrons' masses of 12 semiconductors were 8% off HSE06's."}, "notes": ["A carrier's mass is the harmonic mean over directions.", "The distance to the next band is the least at one k-point, among the states within 0.1 eV of the edge.", "Spin–orbit coupling on its heavy atoms can change the masses markedly.", "The remaining notes are on the crystal's structure and ground state.", "The gap in r²SCAN is typically 20 to 30% too narrow, by our tests."], "structure": {"cell": {"a": 4.987, "b": 9.242, "c": 16.783}, "sites": [["K", "4a", 0.2253, 0.0491, 0.4084], ["W", "4a", 0.121, 0.0659, 0.6657], ["W", "4a", 0.1482, 0.6347, 0.4485], ["As", "4a", 0.1509, 0.2712, 0.2238], ["O", "4a", 0.0181, 0.7031, 0.8892], ["O", "4a", 0.0236, 0.2933, 0.1329], ["O", "4a", 0.0826, 0.8182, 0.2067], ["O", "4a", 0.0856, 0.6129, 0.7341], ["O", "4a", 0.1263, 0.2163, 0.9778], ["O", "4a", 0.1538, 0.4263, 0.8595], ["O", "4a", 0.1594, 0.016, 0.0903], ["O", "4a", 0.2356, 0.1008, 0.2465], ["O", "4a", 0.2485, 0.5029, 0.5142]], "relaxed_in": "r²SCAN", "starting_structure": "a measured one from the Crystallography Open Database"}, "values": {"electron_mass_mₑ": 1.8, "electron_masses_by_direction_mₑ": {"along a": 0.65, "along c": 13, "along b": 40}, "electron_density_of_states_mass_mₑ": 3.5, "effective_density_of_conduction_states_at_300_K_per_cm3": 1.7e+20, "conduction_bottom_at": "Γ", "distance_to_the_next_conduction_band_eV": 0.0, "hole_mass_mₑ": 4.4, "hole_masses_by_direction_mₑ": {"along a": 1.7, "along c": 17, "along b": 46}, "hole_density_of_states_mass_mₑ": 5.1, "effective_density_of_valence_states_at_300_K_per_cm3": 2.9e+20, "valence_top_at": "Γ", "distance_to_the_next_valence_band_eV": 0.0}, "ground_state": {"method": "r²SCAN", "program": "dft", "energy_above_hull_meV_per_atom": 0, "magnetic_order": "none"}, "run_times": {"this_property": ["r²SCAN single point with band energies, 5 runs (52 atoms, 12 k-points): from 25 s (bands at 22 k-points) to 5.2 min (bands at 320 k-points) on 16 vCPUs (AMD EPYC), summing to 14 min.", "BoltzTraP2, band interpolation and Boltzmann transport (52 atoms, 10 bands, 229 irreducible k-points): 4 s on 4 vCPUs (Intel Xeon).", "Together these used 3.7 vCPU-hours."]}}